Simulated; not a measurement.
{"material": "Cu(111) on Sr-ended SrVO₃(001) (cubic perovskite structure)", "family": "metal films on metallic oxides", "design": {"metal": "Cu(111)", "substrate": "SrVO3(001):Sr"}, "interface": "Cu(111) on Sr-ended SrVO₃(001) (cubic perovskite structure)", "metal_structure": "fcc", "model": "A clean film on a clean face, at 0 K. It is strained to a common cell with at least six of its atoms to a layer, and never to a smaller one or a multiple of that, even where the two lattices match, so it usually meets the face at many different sites. The work of adhesion is the work to part them, or twice the metal's surface energy if that is less. The contact angle follows from it by the Young–Dupré equation.", "method": "r²SCAN+rVV10 with PAW, in the DFT code. The learned potential PET-MAD searched for the face's reconstruction and the film's placing, and DFT relaxed the lowest that it found, with the ceramic's lower half held and the film's outer layers rigid. There is no dipole correction. Each material's crystal, the ceramic's surface energy and the metal's were calculated once beforehand, and aren't among this design's timed runs. The crystals are from the DFT code, and a surface energy whose method isn't given above is from the DFT code.", "check_against_measurements": {"summary": "No measurement of wetting was found for these crystals, so the values are unchecked. On insulating oxides and halides, the same method's changes were 0.73 J/m² off, against 0.84 for predicting none.", "properties": {}}, "known_limit": "The work to part is the strained film's, while the metal's surface energy is the unstrained one. The contact angle, the cap on the work of adhesion and any interface energy therefore mix the two, and may be biased where the strain changes the film's area by over 5%, as it does in this cell. The size of that bias wasn't calculated. There is no Hubbard U, and no spin unless the metal is a magnet, so the oxide's metal ions at the cut face may be poorly described.", "warnings": ["This face's ending names its highest atoms, or an ionic crystal's highest cation, which needn't make up its whole outer plane."], "work_of_adhesion_J_per_m2": 1.06, "work_to_part_J_per_m2": 1.06, "work_to_part_before_sides_relax_J_per_m2": 1.32, "work_to_part_by_PET_MAD_J_per_m2": 0.71, "given_back_as_sides_relax_J_per_m2": {"film": 0.01, "ceramic": 0.25}, "contact_angle_degrees": null, "metal_surface_energy_J_per_m2": 1.85, "ceramic_surface_energy_mean_of_both_faces_J_per_m2": 1.51, "first_layer_above_highest_ceramic_atom_angstrom": 3.04, "first_layer_to_nearest_ceramic_atom": {"Cu–Sr": {"least_angstrom": 3.14, "mean_angstrom": 3.43, "film_atoms": 15, "film_atoms_near_the_least": 10, "near_means_within_angstrom": 0.35}, "Cu–O": {"least_angstrom": 3.02, "mean_angstrom": 3.45, "film_atoms": 15, "film_atoms_near_the_least": 6, "near_means_within_angstrom": 0.35}, "Cu–V": {"least_angstrom": 4.82, "mean_angstrom": 5.13, "film_atoms": 15, "film_atoms_near_the_least": 9, "near_means_within_angstrom": 0.35}}, "in_the_top_angstrom_of_a_cell_of_the_bare_face": "1 O and 1 Sr", "area_angstrom2": 87.5, "film_principal_strains": [0.0505, 0.0108], "angle_as_laid_between_film_shortest_in_plane_bond_and_face_shortest_repeat_degrees": 0.0, "k_mesh": [4, 2, 1], "crystals": ["SrVO₃ is indexed in Pm-3m, with a = 3.818 Å, as DFT relaxed it. It started from the Crystallography Open Database's entry 1512117, which PET-MAD relaxed first."], "structure_relaxed_by_PET_MAD": {"cell_angstrom": [[-7.636, 0.0, 0.0], [-3.818, -11.453, 0.0], [0.0, 0.0, 29.745]], "elements": ["Sr", "Sr", "Sr", "Sr", "Sr", "Sr", "O", "O", "O", "O", "O", "O", "V", "V", "V", "V", "V", "V", "O", "O", "O", "O", "O", "O", "O", "O", "O", "O", "O", "O", "Sr", "Sr", "Sr", "Sr", "Sr", "Sr", "O", "O", "O", "O", "O", "O", "V", "V", "V", "V", "V", "V", "O", "O", "O", "O", "O", "O", "O", "O", "O", "O", "O", "O", "Sr", "Sr", "Sr", "Sr", "Sr", "Sr", "O", "O", "O", "O", "O", "O", "V", "V", "V", "V", "V", "V", "O", "O", "O", "O", "O", "O", "O", "O", "O", "O", "O", "O", "Cu", "Cu", "Cu", "Cu", "Cu", "Cu", "Cu", "Cu", "Cu", "Cu", "Cu", "Cu", "Cu", "Cu", "Cu", "Cu", "Cu", "Cu", "Cu", "Cu", "Cu", "Cu", "Cu", "Cu", "Cu", "Cu", "Cu", "Cu", "Cu", "Cu", "Cu", "Cu", "Cu", "Cu", "Cu", "Cu", "Cu", "Cu", "Cu", "Cu", "Cu", "Cu", "Cu", "Cu", "Cu", "Cu", "Cu", "Cu", "Cu", "Cu", "Cu", "Cu", "Cu", "Cu", "Cu", "Cu", "Cu", "Cu", "Cu", "Cu"], "positions_angstrom": [[-7.64, -7.63, 15.048], [-7.64, -3.821, 15.048], [-3.819, -7.638, 15.074], [-3.82, -3.812, 15.074], [-3.826, 0.013, 15.044], [-7.644, -0.01, 15.043], [-5.729, -9.543, 14.996], [-5.717, -5.726, 15.008], [-9.544, -9.544, 14.994], [-9.549, -5.725, 15.0], [-1.909, -1.905, 14.995], [-5.729, -1.907, 14.998], [-5.728, -9.541, 13.191], [-5.726, -5.725, 13.195], [-9.55, -9.54, 13.191], [-9.552, -5.725, 13.195], [-1.914, -1.909, 13.192], [-5.729, -1.909, 13.192], [-7.637, -9.542, 13.138], [-7.634, -5.726, 13.15], [-3.819, -9.543, 13.142], [-3.818, -5.725, 13.145], [-3.819, -1.908, 13.142], [-7.637, -1.91, 13.139], [-5.727, -7.633, 13.144], [-5.727, -3.818, 13.145], [-9.548, -7.633, 13.142], [-1.912, -3.817, 13.142], [-1.911, 0.002, 13.139], [-5.729, 0.001, 13.14], [-7.637, -7.634, 11.22], [-7.637, -3.819, 11.22], [-3.82, -7.634, 11.218], [-3.82, -3.818, 11.218], [-3.82, 0.001, 11.217], [-0.002, -0.0, 11.217], [-5.726, -9.542, 11.225], [-5.727, -5.726, 11.227], [-9.547, -9.544, 11.225], [-1.908, -5.726, 11.227], [-1.911, -1.909, 11.225], [-5.726, -1.91, 11.225], [-5.727, -9.545, 9.314], [-5.727, -5.727, 9.314], [-9.545, -9.545, 9.314], [-1.909, -5.727, 9.314], [-1.909, -1.909, 9.314], [-5.727, -1.909, 9.314], [-7.636, -9.545, 9.314], [-7.636, -5.727, 9.314], [-3.818, -9.545, 9.314], [-3.818, -5.727, 9.314], [-3.818, -1.909, 9.314], [-7.636, -1.909, 9.314], [-5.727, -7.636, 9.314], [-5.727, -3.818, 9.314], [-9.545, -7.636, 9.314], [-1.909, -3.818, 9.314], [-1.909, 0.0, 9.314], [-5.727, 0.0, 9.314], [-7.633, -7.636, 7.322], [-7.633, -3.818, 7.322], [-3.815, -7.636, 7.322], [-3.815, -3.818, 7.322], [-3.815, -0.0, 7.322], [-7.633, -0.0, 7.322], [-5.725, -9.548, 7.396], [-5.725, -5.73, 7.396], [-9.543, -9.548, 7.396], [-9.543, -5.73, 7.396], [-1.907, -1.912, 7.396], [-5.725, -1.912, 7.396], [-5.725, -9.541, 5.61], [-5.725, -5.723, 5.61], [-9.542, -9.541, 5.61], [-9.542, -5.723, 5.61], [-1.907, -1.906, 5.61], [-5.725, -1.906, 5.61], [-7.63, -9.542, 5.5], [-7.63, -5.724, 5.5], [-3.812, -9.542, 5.5], [-3.812, -5.724, 5.5], [-3.812, -1.906, 5.5], [-7.63, -1.906, 5.5], [-5.715, -7.643, 5.5], [-5.715, -3.825, 5.5], [-9.533, -7.643, 5.5], [-1.897, -3.825, 5.5], [-1.897, -0.007, 5.5], [-5.715, -0.007, 5.5], [-14.339, -3.424, 18.189], [-9.255, -3.426, 18.159], [-15.618, -5.708, 18.158], [-11.792, -3.421, 18.223], [-10.539, -5.708, 18.141], [-9.254, -7.992, 18.161], [-13.074, -5.709, 18.051], [-11.792, -8.0, 18.225], [-10.51, -10.287, 18.148], [-14.338, -8.0, 18.19], [-13.055, -10.299, 18.121], [-7.962, -1.144, 18.18], [-15.599, -10.276, 18.178], [-10.51, -1.132, 18.151], [-13.054, -1.118, 18.124], [-14.324, -1.931, 20.178], [-9.248, -1.939, 20.178], [-7.98, -4.226, 20.178], [-11.793, -1.918, 20.176], [-10.51, -4.234, 20.184], [-9.256, -6.515, 20.172], [-13.07, -4.249, 20.173], [-11.806, -6.494, 20.166], [-10.514, -8.815, 20.185], [-14.33, -6.502, 20.161], [-13.072, -8.823, 20.183], [-11.793, -11.09, 20.162], [-15.617, -8.801, 20.183], [-14.327, -11.098, 20.165], [-16.885, -11.102, 20.167], [-6.702, -0.45, 22.189], [-9.248, -0.45, 22.189], [-7.975, -2.74, 22.189], [-11.793, -0.45, 22.189], [-10.52, -2.74, 22.189], [-9.248, -5.031, 22.189], [-13.066, -2.74, 22.189], [-11.793, -5.031, 22.189], [-10.52, -7.322, 22.189], [-14.338, -5.031, 22.189], [-13.066, -7.322, 22.189], [-11.793, -9.613, 22.189], [-15.611, -7.322, 22.189], [-14.338, -9.613, 22.189], [-16.883, -9.613, 22.189], [-14.338, -3.504, 24.245], [-9.248, -3.504, 24.245], [-15.611, -5.795, 24.245], [-11.793, -3.504, 24.245], [-10.52, -5.795, 24.245], [-9.248, -8.086, 24.245], [-13.066, -5.795, 24.245], [-11.793, -8.086, 24.245], [-10.52, -10.376, 24.245], [-14.338, -8.086, 24.245], [-13.066, -10.376, 24.245], [-7.975, -1.213, 24.245], [-15.611, -10.376, 24.245], [-10.52, -1.213, 24.245], [-13.066, -1.213, 24.245]]}, "structure_relaxed_by_DFT": {"cell_angstrom": [[-7.636, 0.0, 0.0], [-3.818, -11.453, 0.0], [0.0, 0.0, 29.745]], "elements": ["Sr", "Sr", "Sr", "Sr", "Sr", "Sr", "O", "O", "O", "O", "O", "O", "V", "V", "V", "V", "V", "V", "O", "O", "O", "O", "O", "O", "O", "O", "O", "O", "O", "O", "Sr", "Sr", "Sr", "Sr", "Sr", "Sr", "O", "O", "O", "O", "O", "O", "V", "V", "V", "V", "V", "V", "O", "O", "O", "O", "O", "O", "O", "O", "O", "O", "O", "O", "Sr", "Sr", "Sr", "Sr", "Sr", "Sr", "O", "O", "O", "O", "O", "O", "V", "V", "V", "V", "V", "V", "O", "O", "O", "O", "O", "O", "O", "O", "O", "O", "O", "O", "Cu", "Cu", "Cu", "Cu", "Cu", "Cu", "Cu", "Cu", "Cu", "Cu", "Cu", "Cu", "Cu", "Cu", "Cu", "Cu", "Cu", "Cu", "Cu", "Cu", "Cu", "Cu", "Cu", "Cu", "Cu", "Cu", "Cu", "Cu", "Cu", "Cu", "Cu", "Cu", "Cu", "Cu", "Cu", "Cu", "Cu", "Cu", "Cu", "Cu", "Cu", "Cu", "Cu", "Cu", "Cu", "Cu", "Cu", "Cu", "Cu", "Cu", "Cu", "Cu", "Cu", "Cu", "Cu", "Cu", "Cu", "Cu", "Cu", "Cu"], "positions_angstrom": [[-7.636, -7.636, 15.022], [-7.636, -3.818, 15.021], [-3.817, -7.637, 15.023], [-3.817, -3.816, 15.022], [-3.816, 0.001, 15.015], [-7.634, -0.002, 15.015], [-5.724, -9.555, 14.967], [-5.721, -5.726, 14.976], [-9.547, -9.545, 14.964], [-9.549, -5.726, 14.97], [-1.911, -1.908, 14.964], [-5.724, -1.898, 14.966], [-5.726, -9.545, 13.173], [-5.725, -5.727, 13.176], [-9.544, -9.544, 13.171], [-9.545, -5.727, 13.174], [-1.908, -1.91, 13.171], [-5.726, -1.909, 13.172], [-7.635, -9.544, 13.125], [-7.635, -5.727, 13.131], [-3.818, -9.544, 13.121], [-3.818, -5.727, 13.124], [-3.818, -1.909, 13.121], [-7.635, -1.91, 13.124], [-5.726, -7.636, 13.129], [-5.726, -3.817, 13.128], [-9.544, -7.635, 13.124], [-1.908, -3.818, 13.123], [-1.908, -0.001, 13.118], [-5.726, 0.001, 13.118], [-7.635, -7.635, 11.216], [-7.635, -3.818, 11.216], [-3.818, -7.635, 11.216], [-3.818, -3.818, 11.215], [-3.818, 0.0, 11.214], [0.0, -0.0, 11.214], [-5.727, -9.543, 11.222], [-5.728, -5.727, 11.225], [-9.544, -9.543, 11.221], [-1.907, -5.727, 11.222], [-1.908, -1.91, 11.22], [-5.727, -1.91, 11.222], [-5.727, -9.545, 9.314], [-5.727, -5.727, 9.314], [-9.545, -9.545, 9.314], [-1.909, -5.727, 9.314], [-1.909, -1.909, 9.314], [-5.727, -1.909, 9.314], [-7.636, -9.545, 9.314], [-7.636, -5.727, 9.314], [-3.818, -9.545, 9.314], [-3.818, -5.727, 9.314], [-3.818, -1.909, 9.314], [-7.636, -1.909, 9.314], [-5.727, -7.636, 9.314], [-5.727, -3.818, 9.314], [-9.545, -7.636, 9.314], [-1.909, -3.818, 9.314], [-1.909, 0.0, 9.314], [-5.727, 0.0, 9.314], [-7.633, -7.636, 7.322], [-7.633, -3.818, 7.322], [-3.815, -7.636, 7.322], [-3.815, -3.818, 7.322], [-3.815, -0.0, 7.322], [-7.633, -0.0, 7.322], [-5.725, -9.548, 7.396], [-5.725, -5.73, 7.396], [-9.543, -9.548, 7.396], [-9.543, -5.73, 7.396], [-1.907, -1.912, 7.396], [-5.725, -1.912, 7.396], [-5.725, -9.541, 5.61], [-5.725, -5.723, 5.61], [-9.542, -9.541, 5.61], [-9.542, -5.723, 5.61], [-1.907, -1.906, 5.61], [-5.725, -1.906, 5.61], [-7.63, -9.542, 5.5], [-7.63, -5.724, 5.5], [-3.812, -9.542, 5.5], [-3.812, -5.724, 5.5], [-3.812, -1.906, 5.5], [-7.63, -1.906, 5.5], [-5.715, -7.643, 5.5], [-5.715, -3.825, 5.5], [-9.533, -7.643, 5.5], [-1.897, -3.825, 5.5], [-1.897, -0.007, 5.5], [-5.715, -0.007, 5.5], [-14.342, -3.42, 18.099], [-9.25, -3.421, 18.073], [-15.612, -5.706, 18.063], [-11.794, -3.42, 18.12], [-10.524, -5.706, 18.035], [-9.25, -7.998, 18.075], [-13.069, -5.708, 17.984], [-11.794, -7.998, 18.121], [-10.524, -10.287, 18.059], [-14.342, -7.998, 18.1], [-13.068, -10.289, 18.025], [-7.976, -1.127, 18.088], [-15.612, -10.287, 18.085], [-10.524, -1.127, 18.063], [-13.068, -1.127, 18.028], [-14.33, -1.93, 20.069], [-9.251, -1.936, 20.07], [-7.979, -4.229, 20.072], [-11.797, -1.924, 20.068], [-10.512, -4.234, 20.072], [-9.252, -6.512, 20.063], [-13.07, -4.241, 20.068], [-11.797, -6.497, 20.058], [-10.513, -8.813, 20.076], [-14.328, -6.504, 20.06], [-13.069, -8.819, 20.074], [-11.797, -11.089, 20.06], [-15.614, -8.808, 20.076], [-14.328, -11.096, 20.061], [-16.888, -11.103, 20.061], [-6.703, -0.451, 22.066], [-9.248, -0.451, 22.066], [-7.976, -2.742, 22.066], [-11.793, -0.451, 22.066], [-10.521, -2.742, 22.066], [-9.248, -5.033, 22.066], [-13.066, -2.742, 22.066], [-11.793, -5.033, 22.066], [-10.521, -7.324, 22.066], [-14.338, -5.033, 22.066], [-13.066, -7.324, 22.066], [-11.793, -9.614, 22.066], [-15.611, -7.324, 22.066], [-14.338, -9.614, 22.066], [-16.884, -9.614, 22.066], [-14.338, -3.506, 24.122], [-9.248, -3.506, 24.122], [-15.611, -5.796, 24.122], [-11.793, -3.506, 24.122], [-10.521, -5.796, 24.122], [-9.248, -8.087, 24.122], [-13.066, -5.796, 24.122], [-11.793, -8.087, 24.122], [-10.521, -10.378, 24.122], [-14.338, -8.087, 24.122], [-13.066, -10.378, 24.122], [-7.976, -1.215, 24.122], [-15.611, -10.378, 24.122], [-10.521, -1.215, 24.122], [-13.066, -1.215, 24.122]]}, "notes_on_the_results": {"why_null": "Values of contact_angle_degrees that aren't known to be sound are left out."}, "run_times": ["search of a film's placings with PET-MAD (150 atoms): 95 s on 16 vCPUs (AMD EPYC).", "r²SCAN+rVV10 relaxation of a slab, 5 runs (60 to 150 atoms): 69 to 551 s each on 16 vCPUs (AMD EPYC, Intel Xeon).", "r²SCAN+rVV10 relaxation of a joined cell (150 atoms): 358 s on 16 vCPUs (AMD EPYC).", "r²SCAN+rVV10 relaxation of a bare slab, 2 runs (90 atoms): 92 to 435 s each on 16 vCPUs (AMD EPYC, Intel Xeon).", "r²SCAN+rVV10 relaxation of a bare film in the DFT code, 2 runs (60 atoms): 102 to 236 s each on 16 vCPUs (AMD EPYC)."]}